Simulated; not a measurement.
{"formula": "RbAg2BrCl2", "space_group": "P2_1/m", "property": "Bader charges", "method": {"name": "r²SCAN+rVV10, with Bader's analysis of the density", "program": "our DFT code", "known_error": "In our tests on over 100 crystals, our DFT code's and VASP's mean charges of an element differed by 0.01 e in the median, and by about 0.3 e at most, in perchlorates, where our DFT code's match a calculation with all the electrons."}, "notes": ["A Bader charge is not an oxidation state: in a salt it's usually smaller, and in an alloy it also counts how the atoms share the space.", "Our own script averages the atoms' charges, and gives any maximum of the density on a bond between two like atoms of a non-metal or metalloid to those atoms.", "The remaining notes are on the crystal's structure and ground state.", "r²SCAN+rVV10 puts Cu's and Ag's filled d levels too high, so such a compound's gap is typically 1 to 2 eV too narrow, and can close."], "values": {"mean_charges_e": {"Rb": 0.87, "Ag": 0.47, "Br": -0.49, "Cl": -0.66}, "mean_basin_volumes_Å3": {"Rb": 28.5, "Ag": 20.1, "Br": 35.0, "Cl": 30.5}}, "structure": {"cell": {"a": 7.577, "b": 5.715, "c": 8.051, "beta": 108.66}, "sites": [["Rb", "2e", 0.1525, 0.25, 0.3248], ["Ag", "4f", 0.3978, 0.0017, 0.8155], ["Br", "2e", 0.7268, 0.25, 0.9354], ["Cl", "2e", 0.0952, 0.25, 0.7142], ["Cl", "2e", 0.6105, 0.25, 0.4467]], "relaxed_in": "r²SCAN+rVV10", "starting_structure": "a calculated one from the Alexandria database"}, "ground_state": {"method": "r²SCAN+rVV10", "program": "our DFT code", "energy_above_hull_meV_per_atom": 46, "magnetic_order": "none"}, "run_times": {"this_property": ["Our DFT code, r²SCAN+rVV10 single point with Bader charges (12 atoms, 120 k-points): 17 s on 16 vCPUs (Intel Xeon)."]}}